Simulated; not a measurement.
{"formula": "GdCuO3", "space_group": "R-3c", "property": "electric field gradients and quadrupole couplings", "method": {"name": "r²SCAN", "program": "dft", "known_error": "In our tests on 74 crystals, none a known magnet or with a U, 83 quadrupole couplings lay typically 10% from the measured ones, but small ones can be far off, and in four salts with nearly degenerate d orbitals Fe's Mössbauer splittings were mostly 1.6 to 3 times too large."}, "notes": ["The gradients are for atoms at rest. Vzz is the tensor's principal value of largest size. A coupling is the size of eQVzz/h, for the isotope's tabulated quadrupole moment Q (Stone, IAEA, INDC(NDS)-0833, 2021).", "Spin–orbit coupling is left out, which can move the gradients at and beside Gd. In our tests it moved some heavy elements' by next to nothing, and Bi's in Bi₂Se₃ by over half.", "The gradient at Gd is less sure than the known error says: in our tests on three metals, Gd's was 0.4 to 1.6 times the measured one.", "The gradients are those of the magnetic state, whose order, uneven filling of the orbitals or slight distortion can give a site a gradient or an asymmetry that the structure's symmetry forbids. Where it makes a site's atoms differ, the largest is given. An NQR line leaves out the hyperfine field of that order, which would split it.", "The remaining notes are on the crystal's structure and ground state.", "r²SCAN can choose the wrong magnetic order, or give one to a crystal that really has none."], "caution": "The crystal's structure or ground state is in some doubt; see the notes after the results.", "values": {"sites": {"Gd": {"Vzz_1e21_V_per_m2": 16.8, "asymmetry": 0.0, "isotope": "155Gd", "quadrupole_coupling_size_MHz": 515, "highest_NQR_line_MHz": 258}, "Cu": {"Vzz_1e21_V_per_m2": -0.31, "asymmetry": 0.0, "Vzz_axis": "along c", "isotope": "63Cu", "quadrupole_coupling_size_MHz": 1.64, "highest_NQR_line_MHz": 0.82}, "O": {"Vzz_1e21_V_per_m2": 11.0, "asymmetry": 0.07, "isotope": "17O", "quadrupole_coupling_size_MHz": 6.83, "highest_NQR_line_MHz": 2.05}}}, "structure": {"cell": {"a": 5.44, "c": 12.682}, "sites": [["Gd", "6a", 0, 0, 0.25], ["Cu", "6b", 0, 0, 0], ["O", "18e", 0.4195, 0, 0.25]], "relaxed_in": "r²SCAN", "starting_structure": "a calculated one from the Alexandria database"}, "ground_state": {"method": "r²SCAN", "program": "dft", "energy_above_hull_meV_per_atom": 44, "magnetic_order": "antiferromagnetic"}, "notes_on_the_results": {"notes": ["By Löwdin's projections, Cu's d orbitals hold 9.06 electrons, and dxy + dx²−y² − (dxz + dyz)/2 − dz² is −0.04, with z along the axis of Vzz. These counts move charge from anions to cations, so they compare only between sites with like neighbours, and to about 0.03 electron. A positive imbalance makes Vzz more positive, but uneven p orbitals, which aren't counted, often outweigh it.", "The remaining notes are on the crystal's structure and ground state.", "Another structure of this formula, one built by analogy in space group Pnma, lies 16 meV per atom below the crystal.", "Without a U, the gap in r²SCAN of a compound with moments on an open d shell can be several times too narrow."]}, "run_times": {"this_property": ["r²SCAN single point with electric field gradients (10 atoms, 7×7×7 k-mesh, spin-polarised): 76 s on 4 vCPUs (AMD EPYC).", "r²SCAN single point (10 atoms, 7×7×7 k-mesh, spin-polarised): 74 s on 4 vCPUs (AMD EPYC).", "Together these used 10 vCPU-minutes."]}}